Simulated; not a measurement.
{"formula": "La6RuGe2", "space_group": "P-62m", "property": "optical response and colour of a metal", "method": {"name": "r²SCAN", "program": "dft", "known_error": "In our tests on 21 metals, its reflectance near 633 nm missed the measured one by 4 percentage points in the median, but by 19 to 28 in copper, TiN and AuAl₂, and in an earlier test by 38 in VN."}, "notes": ["The spectrum is that of independent particles, without local fields or spin–orbit coupling. The free electrons' damping isn't calculated, but taken as 0.1 eV. The transitions between bands are smeared by 0.1 eV, and their lifetimes, which would smooth peaks and dips, are left out.", "A reflectance is a flat surface's at normal incidence, and the colour is that of its mirror reflection in daylight. They and ε are means over polarisations. The film is free-standing and has that mean ε, and the sunlight is AM1.5G. The sphere is far smaller than the wavelength, and a value for a range is a mean over photon energy.", "r²SCAN misplaces the f levels of La, so the transitions from or to them are unreliable.", "The lowest plasmon is taken as the first energy at which ε₁ rises through zero with an ε₂ under 2, or under 5 if that zero is sharp. The strongest peak of energy loss can lie far higher. Over 8 eV ε₁ often grazes zero, so the plasmon can be many eV wide, and another zero could have counted. Its energy hasn't been tested against measurement."], "structure": {"cell": {"a": 8.101, "c": 4.518}, "sites": [["La", "3f", 0.4325, 0, 0], ["La", "3g", 0.765, 0, 0.5], ["Ru", "1a", 0, 0, 0], ["Ge", "2d", "1/3", "2/3", 0.5]], "relaxed_in": "r²SCAN", "starting_structure": "a calculated one from the Alexandria database"}, "values": {"unscreened_plasma_energy_of_free_electrons_eV": 1.99, "polarisation_of_plasmon_and_onset": "none, as they are those of the mean ε", "lowest_plasmon_eV": 11.32, "interband_onset_eV": null, "reflectance_percent": {"450 nm": 54, "550 nm": 54, "633 nm": 53, "650 nm": 53}, "permittivity_at_633_nm": {"ε1": 3.3, "ε2": 22}, "interband_ε2": {"0.5 eV": 79, "0.75 eV": 55, "1 eV": 39, "1.25 eV": 25, "1.5 eV": 19, "2 eV": 22, "3 eV": 17, "5 eV": 6.4}, "colour_CIELAB": {"L*": 78, "a*": 0, "b*": 0, "C*": 1}, "sunlight_absorbed_by_an_opaque_piece_percent": 43, "daylight_through_a_10_nm_film_percent": 21, "width_of_hyperbolic_range_eV": 0.0, "absorption_of_a_small_sphere_in_water_um2_per_um3": {"400 to 700 nm": 13, "700 to 1350 nm": 5.7}, "mean_interband_ε2_from_800_to_2500_nm": 41}, "ground_state": {"method": "r²SCAN", "program": "dft", "energy_above_hull_meV_per_atom": 57, "magnetic_order": "none"}, "notes_on_the_results": {"notes": ["The free electrons' plasma energy is 1.99 eV (1.9 across c and 2.1 along c). The mean ε₁ first rises through zero at 0.38 eV, but with an ε₂ of 102 that is too damped to count as a plasmon. The lowest zero that is sharp, or has little loss, is the plasmon at 11.32 eV.", "The mean ε₂ of the transitions between bands is already over 1 at 0.3 eV, the lowest energy that is looked at, so no onset is given. A clear window, in which it stays under 1 just above the plasmon, is looked for only where the plasmon lies under 5 eV.", "The absorption of a small sphere of it in water has no strong, clear peak between 0.5 and 5 eV, but rises to 86 μm² per μm³ by 5 eV. The sphere's plasmon needs ε₁ near −3.5 and a small ε₂.", "From 0.3 eV, the lowest energy that is looked at, to 0.63 eV, ε₁ is negative for one polarisation and positive for another, and that is the widest of several such stretches. But to count as hyperbolic it has to be larger in size than ε₂ in both, and no such range is 0.05 eV wide. Within that stretch it comes nearest at 0.61 eV, where ε is −4.8 + 70i across c and 6.2 + 81i along c."]}, "run_times": {"this_property": ["r²SCAN single point with independent-particle optics (9 atoms, 270 k-points, 203 bands, k·p interpolation between the k-points): 2.8 min on 4 vCPUs (AMD EPYC)."]}}